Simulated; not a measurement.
{"formula": "NiZnP", "space_group": "F-43m", "property": "relaxed structure and formation energy", "method": {"name": "r²SCAN", "program": "dft", "known_error": "On compounds other than oxides and halides in our tests, it missed measured formation enthalpies by 0.06 eV per atom and volumes by 1.6% on average. Its competing phases and elements may have used any of our builds. Put on one zero, their energies agreed within 0.13 meV per atom in nine of ten, but about one magnetic run in fifty ended in another state."}, "notes": ["A learned potential took the relaxation's first steps, and DFT finished it. No distortion of lower symmetry was looked for, except any that an order of spins or orbitals brings, so the crystal may be unstable against one.", "The hull is built from a list of measured and predicted phases of these elements, in the same method. Most of those were relaxed by a learned potential and then loosely by DFT, which in a few left the potential's cell as it was.", "In our tests the cohesive energies of 22 transition metals missed by 0.4 eV per atom on average, and a compound carries its elements' errors in proportion.", "The states at the Fermi level are averaged over about 0.1 eV.", "The formation energy is relative to ferromagnetic fcc Ni, hcp Zn and black P (measured enthalpies usually start from red P or else from white P, which lies higher).", "Our list of phases has no other structure of this formula, so none was compared."], "structure": {"cell": {"a": 5.442}, "sites": [["Ni", "4a", 0, 0, 0], ["Zn", "4c", 0.25, 0.25, 0.25], ["P", "4d", 0.75, 0.75, 0.75]], "relaxed_in": "r²SCAN", "before_relaxation": {"source": "a calculated one from the Alexandria database", "space_group": "F-43m", "cell": {"a": 5.506}, "sites": [["Ni", "4a", 0, 0, 0], ["Zn", "4c", 0.25, 0.25, 0.25], ["P", "4d", 0.75, 0.75, 0.75]]}}, "values": {"formation_energy_eV_per_atom": -0.298, "energy_above_hull_meV_per_atom": 88, "cohesive_energy_eV_per_atom": 3.47, "band_gap_eV": 0.0, "states_at_fermi_level_per_eV_per_atom": 0.42, "unenhanced_sommerfeld_coefficient_mJ_per_K2_per_mol_of_atoms": 1.0, "density_g_per_cm3": 6.39, "volume_Å3_per_atom": 13.43, "magnetic_order": "none", "dimensions_of_bonding": 3, "is_polar": false, "nearest_neighbours_Å": {"Ni–P": 2.36, "Ni–Zn": 2.36}, "neighbours": {"Ni": "4 Zn at 2.36 Å and 4 P at 2.36 Å [NiP₄ tetrahedron]", "Zn": "4 Ni at 2.36 Å and 6 P at 2.72 Å", "P": "4 Ni at 2.36 Å and 6 Zn at 2.72 Å"}, "shortest_distances_of_other_pairs_Å": {"Ni–Ni": 3.85, "Zn–Zn": 3.85}, "lowest_mixture_of_other_formulas": [{"formula": "Ni2P", "space_group": "Fm-3m", "share_of_atoms": 0.469, "formation_energy_eV_per_atom": -0.524, "structure_is_from": "Alexandria"}, {"formula": "Zn3P2", "space_group": "P4_2/nmc", "share_of_atoms": 0.442, "formation_energy_eV_per_atom": -0.277, "structure_is_from": "the Materials Project"}, {"formula": "Ni16Zn53", "space_group": "Cmce", "share_of_atoms": 0.088, "formation_energy_eV_per_atom": -0.201, "structure_is_from": "the Materials Project"}], "energy_above_that_mixture_meV_per_atom": 88}, "notes_on_the_results": {"notes": ["Through its 4 P, Ni shares faces with 4 Zn, and corners with 12 Ni (Ni–P–Ni 109°) and 12 Zn. Through its 6 P, Zn shares faces with 4 Ni, edges with 12 Zn, and corners with 12 Ni and 6 Zn (Zn–P–Zn 180°).", "The Ni₂P in the mixture lies 33 meV per atom below a measured form, which is in space group P-62m (COD 1537576).", "The relaxed crystal is itself among the listed phases, one built by analogy with a form of NiZnSb.", "No lower state came from starting with parallel spins."]}, "run_times": {"relaxation_and_ground_state": ["The learned potential PET-OMat, first guess at the structure, which DFT may not use (3 atoms): 10 s on 4 vCPUs (AMD EPYC).", "r²SCAN single point, 4 runs (3 atoms): from 4 s (9×9×9 k-mesh, light settings) to 5 s (9×9×9 k-mesh, spin-polarised, light settings) on 4 vCPUs (AMD EPYC), summing to 19 s.", "r²SCAN relaxation, 2 runs (3 atoms, 5 steps): 10 s (1,024 k-points) and 13 s (17×17×17 k-mesh) on 4 vCPUs (AMD EPYC).", "r²SCAN single point with band energies (3 atoms, 10×10×10 k-mesh, bands at 177 k-points): 10 s on 4 vCPUs (Intel Xeon).", "Together these used 4.1 vCPU-minutes."]}}